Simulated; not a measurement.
{"film": "amorphous SiOₓ with x = 1.75", "guest": "Cu", "method": "Plane-wave PAW DFT in our DFT code, at Γ, in fixed periodic cells with one added atom of the guest. Many starts were proposed by a learned potential, and r²SCAN found every structure here, with a cutoff of 330 eV, coarse grids and a held total spin. Energies are single points at those structures, with a free spin and the program's search for lower electronic states, in r²SCAN, r²SCAN+rVV10 and PBEsol at 570 eV, and in HSE06 and DD-PBE0 at 510 eV. (The cutoffs are smooth, and the program's warnings quote their upper ends, 10% higher.) Another method may prefer another site, spin or path than r²SCAN's. DD-PBE0 is PBE0 with 1/ε∞ of exact exchange, here 0.43. A full shell with a wide gap was tested for a magnetic state only in r²SCAN. There is no spin–orbit coupling, and no thermal or zero-point term. A cell's highest filled and lowest empty Kohn–Sham levels are given where they lie at the guest, shifted for its images, which can put them outside the gap.", "cells": "The film is modelled by 5 periodic cells, with no surface, which were chosen from 12 for a low energy and a wide gap. Each was built from chosen groups, with no dangling bond, by Wooten, Winer and Weaire's bond switching on our own rough springs, at a chosen 2.2 g/cm³, so its chemistry is assumed, and a deposited film has more defects. The learned potential PET-MAD-S 1.6 then relaxed each, with or without a brief anneal, and kept whichever of 30 or more local disturbances lowered it, and r²SCAN+rVV10 relaxed it to zero stress. This record uses 2 of them.", "check_against_measurements": "We found no measured energy of solution or charge level to check these against. Ten ions' bonds in silica, two silicate glasses and As₂Se₃ were a mean of 3.7% from those in X-ray absorption, and mostly too long, which missed our mark of 3%. The measured ions have compensating charges nearby, which these lack, and six are in a glass of another composition.", "known_errors": "Cells scatter by a median 0.14 eV, and in 10 trials another seed's first search moved the stablest energy by a mean of 0.15 eV (each about 6% of a typical one), and at worst by 0.65 eV. In cells four times as large, 9 energies at charge +1 moved by a mean of 0.02 eV (about 1%), 16 at +2 by 0.10 eV (2%), and 10 at higher charges by 0.25 eV (5%), and at worst by 0.53 eV. About a tenth of charged sites have a potential that is centred away from the guest, and can be further off. VASP's r²SCAN, at the same structures, differed from 21 energies of solution by a mean of 0.04 eV (1.5%). A search twice as hard found a site over 0.1 eV lower for 16 of 81 charges, and ended that much higher for 3. Real films have rarer and deeper sites, and other defects, than a few small cells do, and their density may differ.", "film_alone": {"atoms_in_a_cell": {"Si": 40, "O": 70}, "density_g_per_cm3": 2.28, "r²SCAN_permittivity_at_Γ_as_a_median_of_three_cells": {"static": 4.16, "optical": 2.35}, "gap_at_Γ_eV": {"r²SCAN": 4.88, "r²SCAN+rVV10": 4.83, "PBEsol": 4.38, "HSE06": 5.78, "DD-PBE0": 8.06}}, "definitions": "An energy of solution is that of moving one atom from its own crystal (fcc Cu, relaxed in each semilocal method on a dense mesh), or from the vacuum, to the lowest site found in a cell. Any electrons go to or from the middle of that method's gap. A real contact sets another Fermi level, and each eV higher adds the charge × 1 eV, so a negative energy needn't mean that the metal dissolves. A charge is the whole cell's, and needn't be the guest's oxidation state. Its images are corrected by Kumagai and Oba's scheme. Charges from −1 to +2 were tried. A learned potential relaxed over 100 starts in a cell, in its voids and its bonds, and at each charge r²SCAN relaxed the lowest few and some others. In cell 1 r²SCAN also started from low sites found there for Au. The guest replaces no atom, so a slow reaction with the film could end lower. A charge has values only if r²SCAN leaves no loose electron, hole or spin in the film in at least half of the cells, though the film's own bonds may take up or give a pair of electrons. A level under 0 or over the gap lies in a band. Two of the film's atoms count as bonded up to 0.33 Å over their covalent radii's sum, unless both are Si, Ge, B or P and they share two or more N, O or C neighbours. A bond is listed as broken or made only if their distance also changes by over 0.5 Å, and a metal's contacts with metals, Si or Ge aren't listed.", "stablest_charge_at_mid-gap": {"r²SCAN": "+1", "r²SCAN+rVV10": "+1", "PBEsol": "+1", "HSE06": "+1", "DD-PBE0": "+1"}, "its_mean_energy_of_solution_eV": {"from_its_crystal": {"r²SCAN": 2.69, "r²SCAN+rVV10": 2.63, "PBEsol": 2.79}, "from_the_free_atom": {"r²SCAN": -1.21, "r²SCAN+rVV10": -1.5, "PBEsol": -1.28, "HSE06": -0.76, "DD-PBE0": -0.93}}, "references'_moments_μB": {"the_free_atom": 1.0}, "mean_charge_levels_over_the_valence_edge_eV": {"r²SCAN": {"+2/+1": -0.71, "+1/0": 2.84, "0/−1": 3.12}, "r²SCAN+rVV10": {"+2/+1": -0.71, "+1/0": 2.85, "0/−1": 3.1}, "PBEsol": {"+2/+1": -0.83, "+1/0": 2.52, "0/−1": 2.8}, "HSE06": {"+2/+1": -0.47, "+1/0": 3.6, "0/−1": 3.78}, "DD-PBE0": {"+2/+1": 0.53, "+1/0": 5.11, "0/−1": 5.17}}, "methods_agree_on": {"the_stablest_charge": true, "the_sign_from_its_crystal": true, "the_sign_from_the_free_atom": true}, "by_charge": {"−1": {"mean_from_its_crystal_eV": {"r²SCAN": 3.77, "r²SCAN+rVV10": 3.75, "PBEsol": 3.73}, "mean_from_the_free_atom_eV": {"r²SCAN": -0.13, "r²SCAN+rVV10": -0.39, "PBEsol": -0.34, "HSE06": 0.84, "DD-PBE0": 1.29}, "r²SCAN_lowest_sites": {"cell 1": {"from_its_crystal_eV": 3.85, "the_same_in_VASP_6.6.1_eV": 3.83, "charge_correction_in_that_eV": 0.38, "film's_bonds_changed": {"broken": {"Si–O": 1}}, "neighbours_Å": "O 1.82, Si 2.15, Si 2.42, O 2.45", "cell's_moment_μB": 0, "highest_filled_level": {"over_the_film's_valence_edge_eV": 2.64, "share_on_the_guest": 0.19}, "lowest_empty_level": {"over_the_film's_valence_edge_eV": 5.7, "share_on_the_guest": 0.17}, "atoms_within_3.6_Å_of_the_guest_xyz": "O 1.53 -0.93 0.34; Si -2.07 0.02 0.60; Si -1.06 1.94 -1.00; O 0.26 1.43 -1.97; O -0.19 2.83 0.15; O 0.30 1.53 2.43; Si 1.62 -2.45 -0.03; O -3.04 -0.93 -0.34; O 0.94 -2.84 -1.49; O -2.90 1.42 0.98; Si 0.21 2.97 1.67"}, "cell 2": {"from_its_crystal_eV": 3.69, "charge_correction_in_that_eV": 0.41, "film's_bonds_changed": {"broken": {"Si–O": 1}}, "neighbours_Å": "O 1.79, Si 2.12", "cell's_moment_μB": 0, "highest_filled_level": {"over_the_film's_valence_edge_eV": 2.52, "share_on_the_guest": 0.49}, "atoms_within_3.6_Å_of_the_guest_xyz": "O 0.25 -1.27 -1.24; Si -0.92 1.73 0.79; Si -0.78 -1.05 -2.42; O -1.92 2.46 -0.36; Si -2.20 0.75 2.38; O 1.87 2.75 -0.17; Si 0.91 3.04 1.12; O -3.11 -0.38 1.61; O -1.19 0.00 3.39"}}}, "0": {"mean_from_its_crystal_eV": {"r²SCAN": 3.09, "r²SCAN+rVV10": 3.06, "PBEsol": 3.12}, "mean_from_the_free_atom_eV": {"r²SCAN": -0.81, "r²SCAN+rVV10": -1.07, "PBEsol": -0.95, "HSE06": -0.05, "DD-PBE0": 0.15}, "r²SCAN_lowest_sites": {"cell 1": {"from_its_crystal_eV": 3.19, "the_same_in_VASP_6.6.1_eV": 3.19, "film's_bonds_changed": {"broken": {"Si–O": 1, "Si–Si": 1}, "made": {"Si–O": 1}}, "neighbours_Å": "O 2.12, Si 2.21, Si 2.23", "cell's_moment_μB": 1.0, "guest's_Hirshfeld_moment_μB": 0.26, "highest_filled_level": {"over_the_film's_valence_edge_eV": 2.65, "share_on_the_guest": 0.29}, "lowest_empty_level": {"over_the_film's_valence_edge_eV": 3.55, "share_on_the_guest": 0.28}, "atoms_within_3.6_Å_of_the_guest_xyz": "O 1.38 1.10 1.19; Si -2.18 0.37 0.06; Si 0.07 -2.17 -0.48; O 2.79 -0.32 -0.58; Si 2.89 0.52 0.77; O -2.58 0.14 1.66; O -0.51 3.01 -0.48; O 1.40 -2.51 -1.39; Si 0.91 1.46 2.77; O -0.68 1.69 2.75; Si -2.10 2.60 -0.53; O -1.12 -2.93 -1.29; Si 0.10 -2.95 1.68; O 1.22 -2.06 2.42; O -3.28 -0.34 -0.92; Si 2.77 -1.67 -1.49"}, "cell 2": {"from_its_crystal_eV": 3.0, "film's_bonds_changed": "none", "neighbours_Å": "O 2.10, Si 2.47", "cell's_moment_μB": 1.0, "guest's_Hirshfeld_moment_μB": 0.35, "highest_filled_level": {"over_the_film's_valence_edge_eV": 2.09, "share_on_the_guest": 0.41}, "lowest_empty_level": {"over_the_film's_valence_edge_eV": 3.11, "share_on_the_guest": 0.4}, "atoms_within_3.6_Å_of_the_guest_xyz": "O 1.08 -1.48 1.03; Si -1.52 1.62 -1.08; O -1.84 0.19 1.91; O -1.24 0.52 -2.33; Si -2.76 0.90 0.77; Si 0.01 -2.36 2.00; Si 2.52 -0.87 1.58; Si 0.21 3.06 -0.56; O 0.92 2.86 0.92; O 3.17 0.02 0.39; O 2.04 0.01 2.83; Si -1.55 -0.96 3.00; O 1.26 2.86 -1.78"}}}, "+1": {"mean_from_its_crystal_eV": {"r²SCAN": 2.69, "r²SCAN+rVV10": 2.63, "PBEsol": 2.79}, "mean_from_the_free_atom_eV": {"r²SCAN": -1.21, "r²SCAN+rVV10": -1.5, "PBEsol": -1.28, "HSE06": -0.76, "DD-PBE0": -0.93}, "r²SCAN_lowest_sites": {"cell 1": {"from_its_crystal_eV": 2.72, "the_same_in_VASP_6.6.1_eV": 2.73, "charge_correction_in_that_eV": 0.37, "film's_bonds_changed": "none", "neighbours_Å": "O 1.99, O 2.03, O 2.37", "cell's_moment_μB": 0, "highest_filled_level": {"over_the_film's_valence_edge_eV": -0.28, "share_on_the_guest": 0.88}, "atoms_within_3.6_Å_of_the_guest_xyz": "O -1.38 1.28 0.66; O 2.00 -0.30 -0.21; O -0.16 -2.36 0.12; O -0.65 -1.43 -2.13; Si 2.74 0.18 1.21; Si -0.72 2.39 1.77; Si -2.62 1.66 -0.42; Si -0.37 -2.87 -1.44; O -3.13 0.20 -0.93; O 2.38 1.74 1.45; Si 2.99 -0.32 -1.59; Si 1.38 2.97 0.98; Si -0.23 -3.00 1.62; O 2.31 -0.81 2.40; O -1.05 -2.02 2.62; O -1.91 2.49 -1.61; O 1.42 3.20 -0.61"}, "cell 2": {"from_its_crystal_eV": 2.66, "charge_correction_in_that_eV": 0.37, "film's_bonds_changed": "none", "neighbours_Å": "O 1.94, O 1.95, O 2.27", "cell's_moment_μB": 0, "highest_filled_level": {"over_the_film's_valence_edge_eV": -0.02, "share_on_the_guest": 0.84}, "atoms_within_3.6_Å_of_the_guest_xyz": "O 0.03 -1.47 -1.27; O -0.03 1.91 0.38; O -0.23 -1.05 2.00; O -2.42 0.06 1.08; O -1.73 1.55 -1.53; Si 1.68 -1.60 -1.59; Si -1.37 2.59 -0.37; Si -1.88 -1.21 1.96; Si -1.41 -2.09 -1.84; Si 1.17 2.63 1.26; O 1.49 1.58 -2.32; O 1.60 1.53 2.33; O 2.26 -2.34 -0.30; Si 2.65 0.49 -1.97; O -2.17 -0.84 -2.51; Si -1.99 0.74 -2.90"}}}, "+2": {"mean_from_its_crystal_eV": {"r²SCAN": 5.85, "r²SCAN+rVV10": 5.76, "PBEsol": 5.8}, "mean_from_the_free_atom_eV": {"r²SCAN": 1.95, "r²SCAN+rVV10": 1.62, "PBEsol": 1.73, "HSE06": 2.59, "DD-PBE0": 2.57}, "r²SCAN_lowest_sites": {"cell 1": {"from_its_crystal_eV": 6.13, "the_same_in_VASP_6.6.1_eV": 6.16, "charge_correction_in_that_eV": 1.41, "film's_bonds_changed": "none", "neighbours_Å": "O 2.02, O 2.06, O 2.19, O 2.33", "cell's_moment_μB": 1.0, "guest's_Hirshfeld_moment_μB": 0.32, "highest_filled_level": {"over_the_film's_valence_edge_eV": -1.7, "share_on_the_guest": 0.5}, "atoms_within_3.6_Å_of_the_guest_xyz": "O -1.07 1.57 0.69; O 0.05 -2.05 0.21; O 2.19 0.01 -0.12; O -0.42 -1.12 -2.00; Si -0.14 -2.60 -1.36; O -2.87 0.46 -0.80; Si -2.41 1.95 -0.34; Si 0.00 -2.73 1.73; Si 2.94 0.45 1.30; Si -0.52 2.69 1.84; O -0.81 -1.74 2.71; Si 3.21 -0.01 -1.49; O 2.50 -0.54 2.49; O -0.84 1.11 -3.32; O 2.30 -0.51 -2.72"}, "cell 2": {"from_its_crystal_eV": 5.56, "charge_correction_in_that_eV": 1.21, "film's_bonds_changed": "none", "neighbours_Å": "O 1.96, O 1.96, O 2.16, O 2.56", "cell's_moment_μB": 1.0, "guest's_Hirshfeld_moment_μB": 0.24, "highest_filled_level": {"over_the_film's_valence_edge_eV": -1.1, "share_on_the_guest": 0.7}, "atoms_within_3.6_Å_of_the_guest_xyz": "O 0.08 -1.45 -1.32; O 0.04 1.93 0.34; O -0.18 -1.04 1.88; O -2.36 0.05 0.99; O -1.58 1.50 -1.58; Si 1.73 -1.59 -1.68; Si -1.84 -1.22 1.88; Si -1.29 2.59 -0.45; Si -1.36 -2.09 -1.91; Si 1.26 2.65 1.20; O 1.69 1.55 2.26; O 1.54 1.59 -2.39; O 2.32 -2.33 -0.39; Si 2.71 0.50 -2.06; O -2.11 -0.84 -2.60; Si 0.87 -1.74 3.00; O -2.13 -2.80 -0.68"}}}}, "doubts": ["Some of these results are doubtful; see the notes after them."], "notes_on_the_results": {"doubts": ["At charge +2 in cell 2, in r²SCAN, r²SCAN+rVV10, PBEsol, HSE06 and DD-PBE0, a hole lies in the film, or in a new bond between its anions.", "At charge +2 in cell 2, the program questions the state or energy in HSE06 (gap_may_close)."]}, "run_times": ["relaxations with a learned potential, and not DFT, 16 runs (111 atoms): 6 to 22 s each on one shared H100.", "relaxations at each charge, in r²SCAN at the searches' cutoff, in our DFT code, 2 runs (111 atoms): 75 to 77 s each on one H200.", "relaxations at each charge, in r²SCAN at the searches' cutoff, in our DFT code, 4 runs (111 atoms): 52 to 162 s each on 4 vCPUs (AMD EPYC 9755).", "relaxations of the film with the guest taken out, in r²SCAN at the searches' cutoff, in our DFT code, 3 runs (110 atoms): 142 to 319 s each on 4 vCPUs (AMD EPYC, AMD EPYC 9755).", "single points in r²SCAN, with the search for lower states, in our DFT code (110 atoms): 54 s on 8 vCPUs (AMD EPYC 9755).", "single points in r²SCAN, then r²SCAN+rVV10, then PBEsol, with the search for lower states, in our DFT code, 10 runs (110 to 111 atoms): 52 to 238 s each on 8 vCPUs (AMD EPYC, AMD EPYC 9755, Intel Xeon).", "single points in HSE06, then DD-PBE0, with the search for lower states, in our DFT code, 9 runs (110 to 111 atoms): 13 to 72 s each on one H200.", "single points in HSE06, then DD-PBE0, with the search for lower states, in our DFT code (111 atoms): 24 s on one H100.", "the free atom in r²SCAN, in our DFT code (1 atoms): 21 s on 8 vCPUs (AMD EPYC).", "the free atom in r²SCAN+rVV10, in our DFT code (1 atoms): 31 s on 8 vCPUs (AMD EPYC).", "the free atom in PBEsol, in our DFT code (1 atoms): 10 s on 8 vCPUs (AMD EPYC).", "the free atom in HSE06, in our DFT code (1 atoms): 35 s on 8 vCPUs (AMD EPYC).", "the free atom in DD-PBE0, in our DFT code (1 atoms): 202 s on 8 vCPUs (Intel Xeon).", "the guest's own crystal, relaxed in r²SCAN, in our DFT code (1 atoms): 8 s on 8 vCPUs (AMD EPYC).", "the guest's own crystal, relaxed in r²SCAN+rVV10, in our DFT code (1 atoms): 10 s on 8 vCPUs (AMD EPYC).", "the guest's own crystal, relaxed in PBEsol, in our DFT code (1 atoms): 7 s on 8 vCPUs (AMD EPYC)."]}